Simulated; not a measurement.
{"formula": "Tl3CuNb2Se12", "space_group": "P2_1/c", "property": "relaxed structure and ground state", "method": {"name": "revPBE+D3", "program": "dft", "in_general": "The crystal is relaxed with density functional theory in a plane-wave PAW code, using revPBE+D3, with spin. That is revPBE, a GGA functional, with the D3(BJ) correction for dispersion forces. DFT starts from a learned potential's guess (PET-MAD or PET-OMat) where that lies near the starting structure, and from the starting structure too where the guess goes far. A few collinear magnetic orders are tried wherever a moment survives, and the relaxation keeps the starting symmetry unless such an order lowers it. All this is at 0 K, for perfectly ordered crystals, without zero-point energy, spin–orbit coupling or a Hubbard U.", "caveats": ["Spin–orbit coupling, which is left out, may narrow or close this gap. In our tests on 202 insulators with thallium, pooled over methods from PBE and r²SCAN to hybrids and G₀W₀, it took 0.15 eV off the gap in the median, and up to 1.0."]}, "caution": "Some of these results are doubtful; see the notes after them.", "values": {"volume_Å3_per_atom": 26.24, "density_g_per_cm3": 6.36, "formation_energy_eV_per_atom": -0.407, "band_gap_eV": 0.92, "least_direct_gap_eV": 0.97, "magnetic_order": "none"}, "structure": {"cell": {"a": 9.557, "b": 13.256, "c": 16.949, "beta": 118.36}, "sites": [["Tl", "4e", 0.1114, 0.0891, 0.236], ["Tl", "4e", 0.2434, 0.5778, 0.9932], ["Tl", "4e", 0.324, 0.1089, 0.851], ["Cu", "4e", 0.0995, 0.1875, 0.4302], ["Nb", "4e", 0.2223, 0.7248, 0.2188], ["Nb", "4e", 0.4007, 0.2227, 0.5868], ["Se", "4e", 0.0087, 0.6408, 0.629], ["Se", "4e", -0.0062, 0.1087, 0.0188], ["Se", "4e", 0.0649, 0.708, 0.796], ["Se", "4e", 0.0892, 0.5614, 0.159], ["Se", "4e", 0.1202, 0.2279, 0.5761], ["Se", "4e", 0.3325, 0.7159, 0.6163], ["Se", "4e", 0.36, 0.6585, 0.3922], ["Se", "4e", 0.3636, 0.603, 0.8199], ["Se", "4e", 0.3557, 0.1575, 0.4405], ["Se", "4e", 0.3797, 0.084, 0.0696], ["Se", "4e", 0.3866, 0.0646, 0.6735], ["Se", "4e", 0.5045, 0.6796, 0.2438]], "relaxed_in": "revPBE+D3", "starting_structure": "a measured one from the Crystallography Open Database", "before_relaxation": {"space_group": "P2_1/c", "cell": {"a": 9.575, "b": 13.172, "c": 16.83, "beta": 117.73}, "sites": [["Tl", "4e", 0.1076, 0.0904, 0.2336], ["Tl", "4e", 0.2391, 0.5797, 0.9969], ["Tl", "4e", 0.3253, 0.1179, 0.85], ["Cu", "4e", 0.1068, 0.1846, 0.4272], ["Nb", "4e", 0.2169, 0.7251, 0.2229], ["Nb", "4e", 0.4102, 0.222, 0.5837], ["Se", "4e", 0.0029, 0.6411, 0.6298], ["Se", "4e", 0.0041, 0.1147, 0.0177], ["Se", "4e", 0.0619, 0.7072, 0.8011], ["Se", "4e", 0.0881, 0.562, 0.1612], ["Se", "4e", 0.1307, 0.2258, 0.575], ["Se", "4e", 0.3333, 0.7203, 0.6204], ["Se", "4e", 0.3531, 0.6585, 0.3968], ["Se", "4e", 0.3597, 0.6012, 0.8231], ["Se", "4e", 0.3629, 0.1553, 0.4382], ["Se", "4e", 0.3916, 0.0844, 0.0617], ["Se", "4e", 0.3942, 0.0644, 0.6711], ["Se", "4e", 0.4973, 0.6792, 0.247]]}}, "measured": ["Measured at 175 K: a = 9.575 Å, b = 13.172 Å, c = 16.830 Å and β = 117.73° (McGuire et al., Chemistry of Materials, 2005; COD 4000525). The relaxed volume is 0.6% larger. In the measured cell, the relaxed fractional coordinates put every atom within 0.22 Å of its measured place."], "notes_on_the_results": {"notes": ["Relaxed Tl₃CuNb₂Se₁₂: space group P2_1/c, 72 atoms in the primitive cell, 26.24 Å³ per atom, 6.36 g/cm³", "Neighbours: Tl1 has 8 Se at 3.08 to 3.72 Å and 1 Cu at 3.59 Å [2 more Se at 4.07 to 4.14 Å]. Tl2 has 9 Se at 3.29 to 3.75 Å and 1 Cu at 3.74 Å [1 more Se at 4.00 Å]. Tl3 has 11 Se at 3.37 to 4.00 Å [1 more Se at 4.40 Å]. Cu has 4 Se (2 at 2.40, 1 at 2.45 and 1 at 2.50 Å) and 2 Nb at 2.88 and 2.95 Å [CuSe₄ tetrahedron, angles 92 to 118°]. Nb1 and Nb2 have 7 Se at 2.46 to 2.88 Å and 1 Cu at 2.88 to 2.95 Å [distorted NbSe₇ pentagonal bipyramid]. Se1 has 1 Cu at 2.50 Å, 2 Se at 2.53 and 2.77 Å, 1 Nb at 2.59 Å and 2 Tl at 3.38 and 3.44 Å. Se2 has 3 Se (1 at 2.45, 1 at 2.53 and 1 at 2.97 Å, the nearest two 91° apart) and 1 Tl at 3.31 Å. Se3 has 1 Nb at 2.58 Å, 3 Se (1 at 2.77, 1 at 3.03 and 1 at 3.06 Å) and 3 Tl (1 at 3.08, 1 at 3.41 and 1 at 3.60 Å). Se4 and Se9 have 1 Cu at 2.40 Å, 1 Nb at 2.46 to 2.47 Å (Cu–Se–Nb 73 to 75°) and 4 Tl at 3.20 to 3.75 Å. Se5 has 1 Se at 2.45 Å, 1 Cu at 2.45 Å, 1 Nb at 2.60 Å and 2 Tl at 3.67 and 3.68 Å. Se6, Se10 and Se11 have 1 Se at 2.39 to 2.46 Å, 1 Nb at 2.55 to 2.60 Å (Se–Se–Nb 62 to 64°) and 2 Tl at 3.29 to 3.57 Å. Se7 has 2 Se at 2.46 and 3.06 Å, 2 Nb at 2.66 and 2.73 Å and 3 Tl (1 at 3.60, 1 at 4.00 and 1 at 4.07 Å). Se8 has 2 Se at 2.39 and 3.03 Å, 2 Nb at 2.59 and 2.79 Å and 2 Tl at 3.32 and 3.64 Å. Se12 has 1 Se at 2.43 Å, 2 Nb at 2.59 and 2.88 Å and 3 Tl (1 at 3.72, 1 at 3.95 and 1 at 4.00 Å). The shortest Nb–Nb distance is 3.61 Å.", "DFT ends in this structure from the starting structure. From a learned potential's guess it ends with 8 of the 72 atoms over 0.15 Å from their places here, by up to 0.16 Å for Tl. That is 5 meV lower for all 72 atoms together.", "Formation energy: −0.407 eV per atom, from hcp Tl (space group P6_3/mmc), fcc Cu (space group Fm-3m), bcc Nb (space group Im-3m) and trigonal Se (space group P3_121).", "D3's coefficients for Tl aren't steady in this crystal. As its lengths go from 85% to 102%, their change moves D3's energy by 32 meV per atom, by the program s-dftd3. In our tests of HSE06+D3, crystals in which it moved by over 8 meV per atom typically came out 2% larger in volume than in r²SCAN+rVV10, and others 3% smaller. So this cell and its energy may be false.", "Magnetism: no moments survive from a start with parallel spins.", "Band gap (revPBE+D3): 0.92 eV, indirect, from the zone-boundary point k = (0.5, 0, 0) to the zone-boundary point k = (0.5, 0.5, 0). At their nearest, the two edges' k-points lie 0.24 Å⁻¹ apart. The least direct gap is 0.97 eV, at a point near k = (0.5, 0.37, 0). Spin–orbit coupling, which is left out, may narrow or close this gap. In our tests on 202 insulators with thallium, pooled over methods from PBE and r²SCAN to hybrids and G₀W₀, it took 0.15 eV off the gap in the median, and up to 1.0. Here k is in the reciprocal axes of the conventional cell."], "on_the_method": {"caveats": ["D3's coefficients for Tl aren't steady in this crystal. As its lengths go from 85% to 102%, their change moves D3's energy by 32 meV per atom, by the program s-dftd3. In our tests of HSE06+D3, crystals in which it moved by over 8 meV per atom typically came out 2% larger in volume than in r²SCAN+rVV10, and others 3% smaller. So this cell and its energy may be false.", "D3's coefficients change steeply with this crystal's size, which may have given it a false cell, energy, modulus or magnetic order."]}}, "run_times": {"this_calculation": ["The learned potential PET-MAD, first guess at the structure, which DFT may not use (72 atoms): 20 s on 4 vCPUs (Intel Xeon).", "revPBE+D3 single point, 4 runs (72 atoms): from 82 s (32 k-points) to 2.5 min (6 k-points, spin-polarised) on 16 vCPUs, summing to 7.8 min.", "revPBE+D3 relaxation, 6 runs (72 atoms): from 71 s (6 k-points, 8 steps) to 2.8 min (12 k-points, 7 steps) on 16 vCPUs, summing to 12 min.", "revPBE+D3 single point with band energies, 3 runs (72 atoms, 16 k-points): from 98 s (bands at 27 k-points) to 4.8 min (bands at 45 k-points) on 16 vCPUs, summing to 10 min.", "s-dftd3, D3 dispersion energies at several volumes (72 atoms): 1 s on 4 vCPUs (Intel Xeon).", "Together these used 8.0 vCPU-hours."]}}